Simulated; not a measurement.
{"formula": "AlTaO4", "space_group": "I4_1md", "property": "point defect", "of": {"defect": "Ta on Al's site"}, "method": {"name": "HSE06 supercell at one k-point, with the atoms held where r²SCAN left them after a search in PBEsol, and corrected for its size", "program": "VASP 6.6.1, with our DFT code for the band gap and the permittivities, and pydefect 0.10.1 for the correction"}, "notes": ["Charges from +2 to −2 were calculated, in a supercell of 96 atoms whose images lie 10.9 Å apart. There, at one mean-value k-point, away from Γ, VASP relaxed 18 defect structures with PBEsol, and then, with r²SCAN, the best at each charge that the defect held. A relaxation stops, often at its first step in the second functional, once it is predicted to gain under 4 meV more in the first or 8 meV in the second, and that gain is counted. One that runs out of steps may have up to 50 meV left. The size correction (after Kumagai and Oba) uses a static permittivity of 18 to 35 by axis.", "Only the nearest neighbours are listed, so longer bonds may be left out.", "The remaining notes are on the crystal's structure and ground state.", "In a wide-gap oxide of Ti, V, Nb, Ta, Mo or W, the gap in r²SCAN is typically 0 to 15% below the measured edge of absorption, by our tests."], "caution": "Some of these results are doubtful; see the notes after them.", "values": {"host_band_gap_eV": 4.28, "stable_charges": [2, 1, 0, -1, -2], "transition_levels": [{"charges": "+2/+1", "above_valence_band_eV": 3.33, "below_conduction_band_eV": 0.95}, {"charges": "+1/0", "above_valence_band_eV": 3.51, "below_conduction_band_eV": 0.76}, {"charges": "0/-1", "above_valence_band_eV": 3.93, "below_conduction_band_eV": 0.35}, {"charges": "-1/-2", "above_valence_band_eV": 4.08, "below_conduction_band_eV": 0.2}]}, "structure": {"cell": {"a": 6.468, "c": 5.914}, "sites": [["Al", "4a", 0, 0, 0], ["Ta", "4a", 0, 0, 0.4895], ["O", "8b", 0, 0.1941, 0.7623], ["O", "8b", 0, 0.1997, 0.2486]], "relaxed_in": "r²SCAN", "starting_structure": "a calculated one from the Alexandria database"}, "ground_state": {"method": "r²SCAN", "program": "our DFT code", "energy_above_hull_meV_per_atom": 42, "magnetic_order": "none"}, "notes_on_the_results": {"notes": ["VASP then ran HSE06 on five of the defect's structures and on the perfect cell, with the atoms held. Those are the states that were stable in r²SCAN or might become so, with any other spin that lay lowest in PBEsol but that neither of the two could hold, and the hybrid hasn't tested any other charge. The valence-band top is the perfect cell's highest level, moved by r²SCAN's step from its k-point to the true top, and the gap of 4.3 eV is HSE06's by our DFT code. These values leave out spin–orbit coupling, which narrows the ground state's gap by 0.03 eV.", "As the Fermi level rises through the gap, the defect's charge goes from +2 to +1, then 0, then −1, then −2. (+2/+1) lies 3.33 eV above the valence-band top and 0.95 eV below the conduction-band bottom. (+1/0) lies 3.51 eV above the valence-band top and 0.76 eV below the conduction-band bottom. (0/−1) lies 3.93 eV above the valence-band top and 0.35 eV below the conduction-band bottom. (−1/−2) lies 4.08 eV above the valence-band top and 0.20 eV below the conduction-band bottom.", "Counting from the valence-band top, the study from r²SCAN's energies, in the same gap, has (+2/+1) at 3.35 eV; (+1/0) at 3.55 eV; (0/−1) at 3.88 eV; (−1/−2) at 4.04 eV.", "At a charge of +2, it has 6 O at 1.95 to 1.99 Å, where Al had 6 O at 1.88 to 1.96 Å. At a charge of +1, with one unpaired electron and 88% of the atoms' spin on two Ta, it has 6 O at 1.98 to 2.02 Å, where Al had 6 O at 1.88 to 1.96 Å. At a charge of 0, it has 6 O at 2.00 to 2.11 Å, where Al had 6 O at 1.88 to 1.96 Å. At a charge of −1, with one unpaired electron and 83% of the atoms' spin on three Ta, it has 6 O at 1.96 to 2.13 Å, where Al had 6 O at 1.88 to 1.96 Å. At a charge of −2, it has 6 O at 1.98 to 2.17 Å, where Al had 6 O at 1.88 to 1.96 Å, and lies 0.3 Å off the site.", "Where Ta has a partly filled d or f shell, its levels are less sure, since its structures and spins come from semilocal functionals, and a hybrid too can misplace such a shell. That near the conduction-band bottom, and at so high a charge, (−1/−2) may not lie in the gap at all, given the error of the correction for the cell's size.", "The charges +1 and −1 are stable by 0.09 eV at most, which is within this method's error, so they may not all be stable. In the study in r²SCAN, the last electron at a charge of −1 and −2 is bound hardly more deeply, if at all, than one that traps itself in the perfect crystal, which gains 0.26 eV with its self-interaction avoided. So it may belong or pass to the host, and those charges may not be stable. In such a compound of Ta, HSE06's gap may be too wide as well as too narrow, and the levels' depths err with it.", "The remaining notes are on the crystal's structure and ground state.", "The crystal lies 42 meV per atom above another structure of this formula, a measured one (COD 9004254) in space group Pbcn."], "on_the_method": {"known_error": "This sort of defect wasn't checked systematically, but donors' levels deeper than 0.1 eV were 0.3 eV from measured ones on average, and anion vacancies' 0.5 eV."}}, "run_times": {"this_property": ["Our DFT code, r²SCAN single point (12 atoms, 72 k-points): 15 s on 4 vCPUs (Intel Xeon).", "Our DFT code, HSE06 single point (12 atoms, 45 k-points): 11 s on 16 vCPUs (AMD EPYC).", "Our DFT code, r²SCAN single point with band energies (12 atoms, 192 k-points, bands at 4 k-points): 7 s on 4 vCPUs (Intel Xeon).", "Our DFT code, r²SCAN DFPT Γ-point phonons, permittivity and Born charges with their ground state (12 atoms, 72 k-points, further k-points of its own for the field's response): 22 s on 16 vCPUs (AMD EPYC).", "pydefect, finite-size charge corrections, 21 runs: 2 to 3 s each on 4 vCPUs, summing to 43 s.", "Its runs, timed or not, include those on the perfect crystal, and the semilocal search for the defect's structures."]}}